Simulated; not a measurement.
{"formula": "AgBiF4", "space_group": "P4/mmm", "property": "point defect", "of": {"defect": "F vacancy"}, "method": {"name": "HSE06 supercell at one k-point, with the atoms held where r²SCAN left them after a search in PBEsol, and corrected for its size", "program": "VASP 6.6.1, with our DFT code for the band gap and the permittivities, and pydefect 0.10.1 for the correction", "known_error": "Seven anion vacancies' levels were 0.5 eV from measured ones on average."}, "notes": ["Charges from +1 to −1 were calculated, in a supercell of 48 atoms whose images lie 9.8 Å apart. There, at one mean-value k-point, away from Γ, VASP relaxed seven defect structures with PBEsol, and then, with r²SCAN, the best at each charge that the defect held. A relaxation stops, often at its first step in the second functional, once it is predicted to gain under 4 meV more in the first or 8 meV in the second, and that gain is counted. One that runs out of steps may have up to 50 meV left. The size correction (after Kumagai and Oba) uses a static permittivity of 9 to 75 by axis.", "In such a compound of Bi, HSE06's gap may be too wide as well as too narrow, and the levels' depths err with it.", "The remaining notes are on the crystal's structure and ground state.", "r²SCAN puts Cu's and Ag's filled d levels too high, so such a compound's gap is typically 1 to 2 eV too narrow, and can close.", "With spin–orbit coupling a gap in r²SCAN is usually too narrow, so it needn't be nearer the real one than the gap without."], "structure": {"cell": {"a": 3.957, "c": 5.816}, "sites": [["Ag", "1a", 0, 0, 0], ["Bi", "1d", 0.5, 0.5, 0.5], ["F", "4i", 0, 0.5, 0.2734]], "relaxed_in": "r²SCAN", "starting_structure": "a calculated one, made by putting other elements into a structure from the Materials Project or the Crystallography Open Database and relaxing it with the learned potential PET-OMat"}, "values": {"host_band_gap_eV": 3.81, "stable_charges": [1, -1], "transition_levels": [{"charges": "+1/-1", "above_valence_band_eV": 3.1, "below_conduction_band_eV": 0.71}]}, "ground_state": {"method": "r²SCAN", "program": "our DFT code", "energy_above_hull_meV_per_atom": 19, "magnetic_order": "none"}, "notes_on_the_results": {"notes": ["VASP then ran HSE06 on three of the defect's structures and on the perfect cell, with the atoms held. Those are the states that were stable in r²SCAN or might become so, and the hybrid hasn't tested any other charge. The valence-band top is the perfect cell's highest level, moved by r²SCAN's step from its k-point to the true top, and the gap of 3.8 eV is HSE06's by our DFT code. These values leave out spin–orbit coupling, which narrows the ground state's gap by 0.49 eV.", "As the Fermi level rises through the gap, the defect's charge goes from +1 to −1. (+1/−1) lies 3.10 eV above the valence-band top and 0.71 eV below the conduction-band bottom. It takes more than one electron at once (negative U), and there the charge 0 lies 0.40 eV higher.", "Counting from the valence-band top, the study from r²SCAN's energies, in the same gap, has (+1/−1) at 2.95 eV.", "At a charge of +1, its 2 nearest Bi (at first 2.38 Å away) move about 0.2 Å outwards, its 2 nearest Ag (at first 2.54 Å away) move about 0.1 Å outwards, and its 5 nearest F (at first 2.64 to 2.80 Å away) move by 0.2 to 0.4 Å inwards. At a charge of −1, its 2 nearest Bi (at first 2.38 Å away) move about 0.1 Å inwards, its 2 nearest Ag (at first 2.54 Å away) move about 0.9 Å inwards, and its 5 nearest F (at first 2.64 to 2.80 Å away) move by up to 0.2 Å outwards and 0.1 Å inwards."]}, "run_times": {"this_property": ["Our DFT code, r²SCAN single point, 2 runs (6 atoms): 4 s (96 k-points) and 6 s (392 k-points) on 4 vCPUs (AMD EPYC).", "Our DFT code, HSE06 single point with band energies (6 atoms, 108 k-points, bands at 2 k-points): 16 s on 16 vCPUs (Intel Xeon).", "Our DFT code, r²SCAN single point with band energies (6 atoms, 216 k-points, bands at 4 k-points): 4 s on 4 vCPUs (AMD EPYC).", "Our DFT code, r²SCAN DFPT Γ-point phonons, permittivity and Born charges with their ground state (6 atoms, 150 k-points, further k-points of its own for the field's response): 51 s on 4 vCPUs (Intel Xeon).", "pydefect, finite-size charge corrections, 8 runs: 2 to 3 s each on 4 vCPUs, summing to 17 s.", "Its runs, timed or not, include those on the perfect crystal, and the semilocal search for the defect's structures."]}}